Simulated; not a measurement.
{"layers_of": "H", "formula": "H", "series": "Only the coverage changes.", "face": "NiSi(111)", "about": "Part of a network of reactions for the thermal atomic layer deposition of NiSi on itself. The slab was cut from the crystal at rev-vdW-DF2's lattice (a = 5.156, b = 3.364, c = 5.600 Å), and is 8.2 Å thick, with its lowest 57% of atoms held and Ni and Si outermost. In rev-vdW-DF2 it had the lowest surface energy, by only 1 to 3%, of 39 endings of 9 low-index faces that aren't polar, each in its smallest cell, at chemical potentials midway between those of the film's equilibria with its two neighbouring solids. In rev-vdW-DF2's tests of this slab with Cl, CO and an adatom, a finer k-mesh than the energies' moved an energy of adsorption by up to 0.01 eV (0.8%), a wider cell (where the site was the same) by 0.009 eV (0.7%), and more held layers by 0.03 eV (2.3%), where the percentages are of those energies' mean size.", "method": "Plane-wave PAW DFT in our DFT code. rev-vdW-DF2 made the structures and vibrations, from starts that learned potentials proposed, and r²SCAN+rVV10, optB88-vdW and RPBE are single points on those structures. optB88-vdW is close kin to rev-vdW-DF2, so their agreement shows little. RPBE has no dispersion, so it binds large fragments too weakly, to the slab and to each other. A star marks what is adsorbed. Energies are electronic, with no zero-point energy unless they say so. PET-MAD ran with D3 dispersion. The slab is Ni42Si48, with its lowest 51 atoms held, in a cell of 1.16 nm² by 22.5 Å, with a dipole correction. Its k-mesh is 2×2 shifted for structures and 3×3 shifted for energies, which are extrapolated from a Gaussian smearing of 0.2 eV. Each energy had a search for lower electronic states. rev-vdW-DF2's also tested for a magnet, and the other methods have spin only where it found one. Each layer is the lowest that was found with every copy whole and touching the slab, and with no atom of the slab over about 1.8 Å from its site. It has to repeat with the cell, so an order that doesn't fit is missed. Copies may not come within bonding distance, of about 1.25 single bonds, except by metal, Si or B atoms, or as bare P. Nothing here tests a layer against breaking up, or against a compound of the film.", "known_errors": ["Against 9 binding energies of H, O and small molecules on Ru, Rh and Ir, derived from measurements, the mean absolute error was 0.33 eV (29% of the mean size) in rev-vdW-DF2, 0.49 (43%) in r²SCAN+rVV10, 0.33 (29%) in optB88-vdW and 0.29 (25%) in RPBE. In rev-vdW-DF2, all of them were too strong. RPBE's error is mostly that of NH₃ and two alkanes, which it binds too weakly or not at all. In rev-vdW-DF2, 7 differences between them of over 0.2 eV (0.61 on average) were 25% off, and 100% had the right sign. So rev-vdW-DF2 missed our pass mark (0.2 eV and 25%, with differences under 50% off and 85% right in sign). Trends between faces are barely tested. No measured case had a halogen, a precursor or a large ligand, or was on Mo or a compound.", "Against the 7 densest layers seen in vacuum on Ru and Rh, the mean absolute error was 0.10 of a layer (17% of the mean size) in rev-vdW-DF2, 0.14 (23%) in r²SCAN+rVV10, 0.10 (17%) in optB88-vdW and 0.08 (14%) in RPBE. Ours end where one more molecule binds by under 30 kT, partly at assumed temperatures, and Cl's and Br's were 56% and 31% too dense in rev-vdW-DF2, though slow sticking may limit the measured ones. Against 2 measured falls of binding with coverage on Ru, the mean absolute error was 0.18 eV (41% of the mean size) in rev-vdW-DF2, 0.15 (34%) in r²SCAN+rVV10, 0.18 (40%) in optB88-vdW and 0.07 (16%) in RPBE. So rev-vdW-DF2 met our pass mark (20% in the layers, and 0.2 eV and 50% in the falls). No measured case was of a large ligand, or on Mo or a compound.", "For 42 random fragments and faces, a search twice as long from another seed differed by 0.010 eV a copy on average over 216 counts (4% of their mean change with coverage), and 0.24 at worst, where no atom of the slab had moved by over 0.8 Å. Where one had, it was 0.037 eV a copy on average over 69 counts (11% of their mean change with coverage), and 0.23 at worst.", "In 54 random cases with no spin in the narrower cells, VASP's r²SCAN+rVV10 gave the changes in a copy's mean energy with coverage within 0.011 eV of this program's on average (2.4% of their mean size), and 0.05 eV at worst."], "search": "At each count the learned potential PET-MAD began 64 to 112 relaxations, of ordered and random arrangements and of changes to the lowest. Another learned potential also ranked the lowest, with short anneals. DFT relaxed up to 4 of each count, and a lower one may exist.", "reaction": "½ H2(g) → H*", "how_to_read": "A further copy's energy is the mean for those added since the row before. Structures have z from the clean slab's highest atom. Only the last listed copy vibrates, with everything else still, and it needn't be a typical one.", "clean_face_in_rev-vdW-DF2": {"sides_Å": [[12.21, 0.0], [-3.64, 9.48]], "repeats_of_its_smallest_cell": 3, "work_function_eV": 4.92, "highest_atoms_Å": "Ni -0.80 9.46 -1.69; Ni 4.48 6.30 -1.69; Ni 9.76 3.14 -1.69; Ni 3.29 2.61 -1.37; Ni 4.93 8.94 -1.37; Ni -2.00 5.78 -1.37; Si 1.27 3.45 -0.60; Si 6.56 0.29 -0.60; Si 8.20 6.61 -0.60; Ni 5.72 2.53 -0.51; Ni 7.36 8.85 -0.51; Ni 0.44 5.69 -0.52; Si 0.93 0.04 -0.30; Si 2.57 6.36 -0.30; Si 7.86 3.20 -0.30; Si 4.21 4.40 -0.20; Si 9.50 1.24 -0.20; Si -1.07 7.57 -0.20; Ni 1.14 8.19 -0.25; Ni 6.43 5.03 -0.25; Ni -0.50 1.86 -0.25; Si 4.20 0.91 0.00; Si 5.84 7.23 0.00; Si -1.08 4.07 0.00"}, "layers": [{"copies": 1, "per_nm²": 0.9, "each_further_copy_eV": {"rev-vdW-DF2": -0.61, "r²SCAN+rVV10": -0.74, "optB88-vdW": -0.61, "RPBE": -0.53, "range": "0.21 eV, 34% of their mean size (0.13 eV without RPBE)", "signs": "agree"}, "in_rev-vdW-DF2": {"copies_by_their_bonds": {"H to 1 Si": 1}, "bonds_to_the_slab_Å": {"H–Si": "1.50"}, "mean_bader_charge_e": -0.62, "work_function_eV": 4.91, "largest_move_of_a_slab_atom_Å": 0.09, "the_last_copy's_wavenumbers_cm-1": "532 564 2037", "structure_Å": "H 5.37 7.30 1.49"}}, {"copies": 3, "per_nm²": 2.6, "each_further_copy_eV": {"rev-vdW-DF2": -0.61, "r²SCAN+rVV10": -0.74, "optB88-vdW": -0.62, "RPBE": -0.53, "range": "0.21 eV, 34% of their mean size (0.13 eV without RPBE)", "signs": "agree"}, "mean_of_all_copies_eV": {"rev-vdW-DF2": -0.61, "r²SCAN+rVV10": -0.74, "optB88-vdW": -0.62, "RPBE": -0.53}, "in_rev-vdW-DF2": {"copies_by_their_bonds": {"H to 1 Si": 3}, "bonds_to_the_slab_Å": {"H–Si": "1.50"}, "to_the_nearest_other_copy_Å": "6.15 to 6.16", "mean_bader_charge_e": -0.62, "work_function_eV": 4.91, "largest_move_of_a_slab_atom_Å": 0.08, "the_last_copy's_wavenumbers_cm-1": "528 560 2039", "structure_Å": "H 5.38 7.28 1.49; H -1.55 4.12 1.49; H 3.74 0.96 1.49"}}, {"copies": 6, "per_nm²": 5.2, "each_further_copy_eV": {"rev-vdW-DF2": -0.23, "r²SCAN+rVV10": -0.33, "optB88-vdW": -0.24, "RPBE": -0.11, "range": "0.22 eV, 97% of their mean size (0.10 eV without RPBE)", "signs": "agree"}, "mean_of_all_copies_eV": {"rev-vdW-DF2": -0.42, "r²SCAN+rVV10": -0.54, "optB88-vdW": -0.43, "RPBE": -0.32}, "in_rev-vdW-DF2": {"copies_by_their_bonds": {"H to 1 Si": 6}, "bonds_to_the_slab_Å": {"H–Si": "1.51"}, "to_the_nearest_other_copy_Å": "3.39", "mean_bader_charge_e": -0.63, "work_function_eV": 4.95, "largest_move_of_a_slab_atom_Å": 0.26, "the_last_copy's_wavenumbers_cm-1": "531 569 2027", "structure_Å": "H 3.68 4.47 1.26; H 5.41 7.41 1.52; H -1.51 4.25 1.52; H 8.96 1.31 1.26; H -1.60 7.63 1.26; H 3.77 1.08 1.52"}}, {"copies": 9, "per_nm²": 7.8, "each_further_copy_eV": {"rev-vdW-DF2": 0.03, "r²SCAN+rVV10": -0.05, "optB88-vdW": 0.05, "RPBE": 0.13, "range": "0.18 eV, of values near zero (0.10 eV without RPBE)", "signs": "differ"}, "mean_of_all_copies_eV": {"rev-vdW-DF2": -0.27, "r²SCAN+rVV10": -0.37, "optB88-vdW": -0.27, "RPBE": -0.17}, "in_rev-vdW-DF2": {"copies_by_their_bonds": {"H to 1 Si": 7, "H to 1 Ni and 1 Si": 2}, "bonds_to_the_slab_Å": {"H–Ni": "1.64", "H–Si": "1.50 to 1.68"}, "to_the_nearest_other_copy_Å": "2.38 to 3.40", "mean_bader_charge_e": -0.58, "work_function_eV": 4.88, "largest_move_of_a_slab_atom_Å": 0.32, "the_last_copy_is_bonded": "H to 1 Si", "the_last_copy's_wavenumbers_cm-1": "528 572 2026", "structure_Å": "H 2.45 7.71 0.62; H 3.77 4.41 1.36; H 9.01 1.26 1.21; H 8.37 3.54 1.28; H 0.76 1.30 0.66; H -1.39 7.54 1.40; H 3.85 1.07 1.51; H -1.41 4.15 1.52; H 5.36 7.38 1.49"}}, {"copies": 12, "per_nm²": 10.4, "mean_of_all_copies_eV": {"rev-vdW-DF2": -0.22, "r²SCAN+rVV10": -0.33, "optB88-vdW": -0.21, "RPBE": -0.13}, "in_rev-vdW-DF2": {"copies_by_their_bonds": {"H to 1 Si": 9, "H to 2 Ni": 2, "H to 2 Ni and 1 Si": 1}, "bonds_to_the_slab_Å": {"H–Ni": "1.67 to 1.72", "H–Si": "1.50 to 1.89"}, "to_the_nearest_other_copy_Å": "2.29 to 2.52", "mean_bader_charge_e": -0.53, "work_function_eV": 4.81, "largest_move_of_a_slab_atom_Å": 1.12, "the_last_copy_is_bonded": "H to 1 Si", "the_last_copy's_wavenumbers_cm-1": "531 673 2016", "structure_Å": "H 8.96 1.30 1.18; H 3.51 4.65 1.10; H -1.73 7.79 1.09; H 0.60 6.96 0.61; H 11.25 0.58 0.57; H 5.76 3.84 0.65; H 5.56 7.38 1.55; H 0.32 10.51 1.55; H -1.49 4.18 1.51; H 3.33 7.03 1.19; H 1.70 0.71 1.20; H 8.44 3.56 1.19"}}, {"copies": 15, "per_nm²": 13.0, "mean_of_all_copies_eV": {"rev-vdW-DF2": -0.19, "r²SCAN+rVV10": -0.28, "optB88-vdW": -0.18, "RPBE": -0.07}, "in_rev-vdW-DF2": {"copies_by_their_bonds": {"H to 1 Si": 9, "H to 1 Ni": 3, "H to 1 Ni and 1 Si": 3}, "bonds_to_the_slab_Å": {"H–Ni": "1.50 to 1.59", "H–Si": "1.50 to 1.75"}, "to_the_nearest_other_copy_Å": "2.27 to 2.57", "mean_bader_charge_e": -0.48, "work_function_eV": 4.95, "largest_move_of_a_slab_atom_Å": 0.47, "the_last_copy_is_bonded": "H to 1 Ni and 1 Si", "the_last_copy's_wavenumbers_cm-1": "461 817 1482", "structure_Å": "H 3.62 4.41 1.15; H -1.66 7.57 1.15; H 8.90 1.25 1.15; H 6.07 5.19 1.20; H 0.79 8.35 1.20; H -0.85 2.02 1.20; H 8.42 3.53 1.23; H 3.13 6.69 1.23; H -2.15 9.85 1.23; H 5.39 7.67 1.53; H 3.75 1.35 1.53; H -1.53 4.51 1.53; H 8.46 7.93 0.34; H 6.82 1.61 0.34; H 1.54 4.77 0.34"}}, {"copies": 18, "per_nm²": 15.5, "each_further_copy_eV": {"rev-vdW-DF2": 0.19, "r²SCAN+rVV10": 0.06, "optB88-vdW": 0.22, "RPBE": 0.34, "range": "0.28 eV, 138% of their mean size (0.16 eV without RPBE)", "signs": "agree"}, "mean_of_all_copies_eV": {"rev-vdW-DF2": -0.12, "r²SCAN+rVV10": -0.22, "optB88-vdW": -0.11, "RPBE": 0.0}, "in_rev-vdW-DF2": {"copies_by_their_bonds": {"H to 1 Si": 9, "H to 1 Ni and 1 Si": 6, "H to 1 Ni": 3}, "bonds_to_the_slab_Å": {"H–Ni": "1.51 to 1.65", "H–Si": "1.50 to 1.80"}, "to_the_nearest_other_copy_Å": "2.25 to 2.47", "mean_bader_charge_e": -0.48, "work_function_eV": 4.8, "largest_move_of_a_slab_atom_Å": 0.4, "the_last_copy_is_bonded": "H to 1 Ni and 1 Si", "the_last_copy's_wavenumbers_cm-1": "571 1140 1438", "structure_Å": "H 2.47 2.89 -0.01; H 1.64 5.34 0.54; H 3.64 4.41 1.16; H 1.52 0.48 1.32; H 11.31 1.89 1.16; H 3.81 1.25 1.56; H -1.47 4.42 1.56; H 3.16 6.81 1.32; H 8.56 8.50 0.54; H 6.02 5.05 1.16; H 0.74 8.21 1.16; H 9.40 6.05 -0.01; H 6.92 2.18 0.54; H -1.64 7.57 1.16; H 8.45 3.65 1.32; H 8.92 1.25 1.16; H 5.46 7.58 1.56; H 4.12 9.21 -0.01"}}, {"copies": 21, "per_nm²": 18.1, "each_further_copy_eV": {"rev-vdW-DF2": 0.49, "r²SCAN+rVV10": 0.51, "optB88-vdW": 0.5, "RPBE": 0.63, "range": "0.14 eV, 26% of their mean size (0.02 eV without RPBE)", "signs": "agree"}, "mean_of_all_copies_eV": {"rev-vdW-DF2": -0.04, "r²SCAN+rVV10": -0.12, "optB88-vdW": -0.03, "RPBE": 0.09}, "in_rev-vdW-DF2": {"copies_by_their_bonds": {"H to 1 Si": 12, "H to 1 Ni and 1 Si": 3, "H to 2 Ni and 1 Si": 3, "H to 1 Ni": 3}, "bonds_to_the_slab_Å": {"H–Ni": "1.52 to 1.72", "H–Si": "1.50 to 1.88"}, "to_the_nearest_other_copy_Å": "2.13 to 2.43", "copies_under_a_slab_atom": 3, "mean_bader_charge_e": -0.47, "work_function_eV": 4.86, "largest_move_of_a_slab_atom_Å": 0.35, "the_last_copy_is_bonded": "H to 1 Si", "the_last_copy's_wavenumbers_cm-1": "608 675 2018", "structure_Å": "H 6.64 2.28 0.66; H 8.28 8.60 0.66; H 1.36 5.44 0.66; H 8.67 6.40 1.05; H 1.75 3.24 1.05; H 7.03 0.08 1.05; H 2.55 1.43 -0.64; H 4.19 7.76 -0.64; H 9.47 4.59 -0.64; H -1.59 4.40 1.49; H 3.69 1.24 1.50; H 5.33 7.56 1.50; H -1.72 7.50 1.20; H 3.57 4.34 1.20; H 8.85 1.17 1.20; H 5.86 4.89 1.11; H -1.07 1.73 1.11; H 0.58 8.05 1.11; H 8.36 3.55 1.31; H 1.43 0.39 1.31; H 3.08 6.71 1.31"}}, {"copies": 27, "per_nm²": 23.3, "mean_of_all_copies_eV": {"rev-vdW-DF2": 0.08, "r²SCAN+rVV10": 0.0, "optB88-vdW": 0.09, "RPBE": 0.2}, "in_rev-vdW-DF2": {"copies_by_their_bonds": {"H to 1 Si": 12, "H to 1 Ni and 1 Si": 9, "H to 2 Ni and 1 Si": 3, "H to 2 Ni": 2, "H to 1 Ni": 1}, "bonds_to_the_slab_Å": {"H–Ni": "1.50 to 1.74", "H–Si": "1.48 to 1.89"}, "to_the_nearest_other_copy_Å": "1.95 to 2.46", "copies_under_a_slab_atom": 5, "mean_bader_charge_e": -0.47, "work_function_eV": 4.59, "largest_move_of_a_slab_atom_Å": 1.7, "the_last_copy_is_bonded": "H to 1 Si", "the_last_copy's_wavenumbers_cm-1": "591 691 2083", "structure_Å": "H 9.07 6.29 1.10; H 7.21 6.98 2.42; H 11.06 1.98 1.24; H 8.22 2.89 1.28; H -1.72 7.64 0.98; H 0.59 7.09 0.53; H 1.46 3.90 1.93; H 9.20 0.84 1.28; H 8.28 7.05 -1.24; H 0.83 2.14 0.50; H 5.51 5.01 1.33; H -2.35 9.69 1.01; H 2.30 3.25 -0.35; H 0.74 9.21 1.26; H 2.98 6.81 0.99; H 8.21 8.53 0.72; H 7.91 0.28 -0.19; H 5.47 2.02 1.06; H 3.78 3.64 1.79; H 4.93 7.73 1.36; H 3.06 1.56 1.48; H 2.52 8.70 0.26; H 2.49 1.36 -0.75; H 4.12 7.69 -0.97; H 9.46 4.67 -0.68; H 7.71 4.88 0.39; H -1.79 4.83 1.55"}}], "denser_layers": "The search stopped at our limit of 24 copies a nm². The last rows may lie past any real saturation.", "whether_the_methods_agree_on_further_copies": {"margin_eV": 0.05, "on_each_member's_sign": {"agree": 5, "disagree": 0, "too_close_to_tell": 1}, "on_each_pair's_order": {"agree": 14, "disagree": 0, "too_close_to_tell": 1}}, "doubts": ["Some of these results are doubtful; see the notes after them."], "notes_on_the_results": {"doubts": ["With 12, 27 in the cell, atoms of the slab move by up to 1.7 Å, which the listed structures don't show. So those energies include a lifting of atoms or a rebuilding of the face, which wasn't searched for itself. They can lie several eV a cell above the lowest, so no further copy's energy is listed between such a row and the next."]}, "run_times": ["a search for a fragment's layers with the learned potential PET-MAD (117 atoms): 1,780 s on 16 vCPUs (AMD EPYC).", "anneals by molecular dynamics, and relaxations with a learned potential, and not DFT, 9 runs (91 to 117 atoms): 86 to 159 s each on one shared H100.", "relaxations with a learned potential, and not DFT, 9 runs (91 to 117 atoms): 1 to 2 s each on one shared H100.", "rev-vdW-DF2 relaxation of a slab in our DFT code, 36 runs (90 to 117 atoms): 40 to 128 s each on 16 vCPUs (AMD EPYC, Intel Xeon).", "rev-vdW-DF2 single point on a slab in our DFT code, with a search for lower electronic states, 11 runs (90 to 117 atoms): 17 to 321 s each on 16 vCPUs (AMD EPYC).", "r²SCAN+rVV10 single point on a slab in our DFT code, with a search for lower electronic states, 10 runs (90 to 117 atoms): 106 to 196 s each on 16 vCPUs (AMD EPYC, Intel Xeon).", "optB88-vdW single point on a slab in our DFT code, with a search for lower electronic states, 10 runs (90 to 117 atoms): 37 to 62 s each on 16 vCPUs (AMD EPYC).", "RPBE single point on a slab in our DFT code, with a search for lower electronic states, 10 runs (90 to 117 atoms): 27 to 54 s each on 16 vCPUs (AMD EPYC).", "rev-vdW-DF2 force constants of an adsorbate by finite differences in our DFT code, 9 runs (91 to 117 atoms): 80 to 116 s each on 16 vCPUs (AMD EPYC)."]}